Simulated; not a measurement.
{"material": "GaN with Mg on 16.7% of the cation sites and Ti on 16.7% of the cation sites, as a (0001) film at -2% biaxial strain", "series": ["GaN with n Mg on cation sites and n Ti on cation sites, in a cell of 48 formula units, as a film at -2% strain: the number n changes", "GaN with 8 Mg on cation sites and 8 Ti on cation sites, in a cell of 48 formula units, as a film: the strain changes", "GaN with 8 X on cation sites and 8 Ti on cation sites, in a cell of 48 formula units, as a film at -2% strain: the element X changes", "GaN with 8 Mg on cation sites and 8 X on cation sites, in a cell of 48 formula units, as a film at -2% strain: the element X changes"], "method": "Plane-wave PAW DFT in our DFT code, with static nuclei, in a neutral periodic cell of 48 formula units, Ga32Mg8Ti8N48. Structures were searched with the learned potential PET-MAD, which also proposed the steps, and relaxed on r²SCAN+rVV10's forces at the k-point (¼, ¼, ¼). Values in r²SCAN, PBEsol and LDA are each relaxed again in that functional, on its own lattice, and HSE06's are single points on the r²SCAN+rVV10 structures. Energies, gaps and charges are taken on four k-points that include Γ, after a search for lower electronic states, which also tries spin in the main method, and in the others if the gap is narrow. A gap is between the last filled and the first empty level there, a defect's included. The smooth cutoff is centred at 570 eV, or 510 eV in HSE06. The film is a bulk cell with no surfaces, whose plane is held at this strain from the same composition's stress-free wurtzite phase (positive is tensile). Its height is free. The cations are in one fixed quasi-random arrangement. Coordinations are Hoppe's effective ones, with their weighted bond lengths. The dopants' and vacancies' sites aren't searched again in the reversed state, so it can differ in energy. Uniform reversal is a climbing elastic band on which the columns of atoms along c are held in step. The atoms are otherwise free. A barrier is its top over the starting state. That top wasn't tested for a second unstable direction, so a lower way may lie beside it. The polarisation is half the charge that a reversal moves along c, by Berry phases. Those phases, and the images' and the reversed state's energies, are at (¼, ¼, ¼). The steepest slope is the field along c at which the band's own path would run downhill throughout. Nothing is relaxed in a field, so it only estimates the intrinsic coercive field. Real films switch by nuclei and moving walls, at lower fields. The free path holds no atoms, and its barrier depends on the cell's size. It was searched with PET-MAD, on which its way between the saddles rests. The other methods have only the saddle that is highest in the main one.", "known_errors": ["The checks against measurements give mean differences, for r²SCAN+rVV10 unless another method is named. Our marks were set beforehand. A value's is in brackets, and changes between compositions or stresses have to be within 50% of their size, with 80% going the right way.", "The polarisation, against the remanent one of AlScN, AlBN, AlYN, AlGdN, GaScN and ZnMgO films: 7% off on 15 values (mark 10%); the changes are 37% off; 6 of 6 go the right way. This met our marks.", "The steepest slope of a uniform reversal's energy against its polarisation, in stress-free cells, against alloy films' coercive fields: 4.0 times as large on 9 values (mark 50%). This missed our marks. In clamped AlScN it's 6 times. Films switch by nuclei and moving walls.", "That slope's relative changes, against those of coercive fields: the changes are 39% off; 12 of 14 go the right way. This met our marks.", "Barriers have no measured values. Other dopants weren't checked, nor the effects of vacancies.", "VASP's r²SCAN+rVV10 differs by 1% on 6 barriers (of 228 meV per formula unit on average).", "In undoped crystals, on 24 barriers (of 409 meV per formula unit on average), the differences from the RPA are 3% for r²SCAN+rVV10, 4% for r²SCAN, 8% for PBEsol, 4% for LDA and 2% for HSE06.", "The free path is searched twice, the second time harder, and the lower sound one is kept. ", "Our DFT code warns that the Berry phases' mesh is coarse, but 2×2×4 k-points changed 7 polarisations by 0.2% at most.", "Another quasi-random arrangement of the dopants changed 12 uniform barriers by 4% on average, and 19 meV per formula unit at most."], "starting_state": {"r²SCAN+rVV10": {"a_A": 3.164, "c_A": 5.253, "c_over_a": 1.66, "mean_u": 0.3739, "least_and_most_buckling_of_a_column_A": [0.59, 0.72], "volume_per_cation_site_A3": 22.78, "by_element": {"Ga": {"coordination": 3.9, "bond_A": 1.931, "bader_charge_e": 1.66}, "Mg": {"coordination": 3.9, "bond_A": 2.029, "bader_charge_e": 1.7}, "Ti": {"coordination": 3.9, "bond_A": 1.911, "bader_charge_e": 2.03}, "N": {"coordination": 3.9, "bond_A": 1.941, "bader_charge_e": -1.73}}, "mean_stress_in_the_plane_GPa": -7.6}, "gap_eV": {"r²SCAN+rVV10": 1.74, "HSE06": 2.63}}, "uniform_reversal": {"by the layered hexagonal structure": {"motion": "Each buckled layer flattens, and buckles the other way.", "barrier_meV_per_formula_unit": {"r²SCAN+rVV10": 497.4, "r²SCAN": 490.0, "PBEsol": 469.8, "LDA": 490.5, "HSE06": 497.5}, "polarisation_uC_per_cm2": {"r²SCAN+rVV10": 136.0, "r²SCAN": 135.4, "PBEsol": 135.8, "LDA": 138.6}, "steepest_slope_as_a_field_there_and_back_MV_per_cm": {"r²SCAN+rVV10": [38.3, 37.6], "r²SCAN": [38.4, 37.9], "PBEsol": [36.1, 35.5], "LDA": [37.9, 37.1]}, "reversed_state's_energy_meV_per_formula_unit": {"r²SCAN+rVV10": 1.4, "r²SCAN": 1.5, "PBEsol": 1.1, "LDA": 0.9}, "r²SCAN+rVV10": {"anions'_mean_travel_against_the_cations_A": 1.324, "effective_charge_of_an_anion_over_that_travel_e": -2.92, "images": {"charge_switched_uC_per_cm2": [0.0, 4.0, 16.5, 40.2, 69.5, 101.4, 134.9, 168.5, 201.3, 231.7, 255.8, 268.0, 272.1], "energy_meV_per_formula_unit": [0.0, 15.3, 71.5, 192.4, 342.5, 456.2, 497.6, 456.5, 340.5, 186.4, 68.1, 15.9, 1.4], "largest_force_left_eV_per_A": 0.08}}, "top": {"r²SCAN+rVV10": {"a_A": 3.164, "c_A": 5.062, "c_over_a": 1.6, "mean_u": 0.5005, "least_and_most_buckling_of_a_column_A": [-0.01, 0.0], "volume_per_cation_site_A3": 21.95, "by_element": {"Ga": {"coordination": 3.1, "bond_A": 1.829, "bader_charge_e": 1.68}, "Mg": {"coordination": 3.4, "bond_A": 1.947, "bader_charge_e": 1.7}, "Ti": {"coordination": 3.6, "bond_A": 1.874, "bader_charge_e": 2.03}, "N": {"coordination": 3.3, "bond_A": 1.853, "bader_charge_e": -1.74}}, "mean_stress_in_the_plane_GPa": -29.8}, "gap_eV": {"r²SCAN+rVV10": 1.51, "HSE06": 2.4}}}}, "lowest_free_path_found": {"search": "PET-MAD relaxed 10 paths, towards 1 reversed state. The one that was kept, by its r²SCAN+rVV10 top, began as the route by the layered hexagonal structure, taken by single columns. It has 22 high summits in PET-MAD, of which r²SCAN+rVV10 refined 1.", "barrier_meV_per_formula_unit": {"r²SCAN+rVV10": 103.4, "r²SCAN": 97.6, "PBEsol": 96.1, "LDA": 103.1, "HSE06": 94.4}, "r²SCAN+rVV10": {"barrier_eV_per_cell": 4.96, "barrier_over_the_lowest_uniform_one": 0.21, "columns_at_the_top": {"under a fifth of the way": 10, "on their way": 1, "over four fifths of the way": 13}}, "top": {"r²SCAN+rVV10": {"a_A": 3.164, "c_A": 5.363, "c_over_a": 1.695, "mean_u": 0.5157, "least_and_most_buckling_of_a_column_A": [-0.78, 0.76], "volume_per_cation_site_A3": 23.25, "by_element": {"Ga": {"coordination": 3.8, "bond_A": 1.923, "bader_charge_e": 1.66}, "Mg": {"coordination": 3.9, "bond_A": 2.025, "bader_charge_e": 1.7}, "Ti": {"coordination": 3.9, "bond_A": 1.906, "bader_charge_e": 2.04}, "N": {"coordination": 3.8, "bond_A": 1.933, "bader_charge_e": -1.73}}, "mean_stress_in_the_plane_GPa": -8.7}, "gap_eV": {"r²SCAN+rVV10": 1.93, "HSE06": 2.86}}}, "changes": {"from": "GaN with Mg on 16.7% of the cation sites and Ti on 16.7% of the cation sites, as a (0001) film at 0% biaxial strain", "the barrier to uniform reversal by the layered hexagonal structure, in meV per formula unit": {"r²SCAN+rVV10": 124.1, "r²SCAN": 114.3, "PBEsol": 118.0, "LDA": 127.3, "HSE06": 115.2, "methods_agree_on_the_sign": "yes"}, "the barrier on the lowest free path found, in meV per formula unit": {"r²SCAN+rVV10": 8.2, "r²SCAN": 6.6, "PBEsol": 7.6, "LDA": 9.1, "HSE06": 5.2, "methods_agree_on_the_sign": "yes"}, "the polarisation that reverses by the layered hexagonal structure, in μC/cm²": {"r²SCAN+rVV10": 8.7, "r²SCAN": 8.5, "PBEsol": 8.8, "LDA": 9.2, "methods_agree_on_the_sign": "yes"}}, "r²SCAN+rVV10_structure_at_the_top_by_the_layered_hexagonal_structure": {"cell_A": [[9.493, 0.0, 0.0], [0.0, 10.961, 0.0], [0.0, 0.0, 10.124]], "fractional_positions": {"Ga": "0.0050 0.0080 0.9749; 0.1773 0.2479 0.0070; 0.0004 0.1619 0.2246; 0.9907 0.9978 0.4609; 0.1650 0.2491 0.4436; 0.0038 0.1683 0.7141; 0.1621 0.4114 0.7183; 0.9987 0.6746 0.2051; 0.1682 0.9169 0.2116; 0.9952 0.5007 0.4579; 0.9951 0.6618 0.7361; 0.1623 0.9234 0.7269; 0.3395 0.1598 0.2495; 0.4940 0.4113 0.2252; 0.5034 0.2462 0.5031; 0.3317 0.5035 0.9588; 0.5030 0.7414 0.9472; 0.4956 0.9197 0.1754; 0.5162 0.7566 0.4926; 0.5040 0.9179 0.7484; 0.8382 0.2482 0.9633; 0.6583 0.1683 0.2050; 0.6634 0.9977 0.4558; 0.8310 0.2464 0.4674; 0.6714 0.1613 0.7224; 0.8395 0.4140 0.7187; 0.6655 0.4961 0.9474; 0.8299 0.9222 0.1782; 0.6712 0.5005 0.4858; 0.8274 0.7548 0.4625; 0.6802 0.6696 0.7283; 0.8349 0.9212 0.7585", "Mg": "0.1717 0.4213 0.2249; 0.3321 0.0033 0.9461; 0.3334 0.9928 0.4868; 0.3262 0.1635 0.6878; 0.4980 0.4219 0.7066; 0.3414 0.6675 0.6981; 0.6630 0.0065 0.9717; 0.8310 0.7508 0.9723", "Ti": "0.0034 0.4978 0.9901; 0.1735 0.7499 0.9345; 0.1581 0.7515 0.5073; 0.4952 0.2518 0.9209; 0.3375 0.6758 0.2569; 0.3323 0.4970 0.4810; 0.8282 0.4123 0.2158; 0.6639 0.6642 0.2060", "N": "0.9987 0.9945 0.2222; 0.1700 0.2439 0.2227; 0.9985 0.1653 0.4550; 0.1591 0.4178 0.4518; 0.9964 0.0033 0.7143; 0.1617 0.2518 0.7282; 0.0060 0.1731 0.9843; 0.1732 0.4173 0.9918; 0.9927 0.5069 0.1941; 0.1667 0.7493 0.2232; 0.9925 0.6654 0.4730; 0.1530 0.9079 0.4731; 0.9999 0.4970 0.7536; 0.1617 0.7503 0.7193; 0.0105 0.6653 0.9679; 0.1606 0.9105 0.9654; 0.3319 0.9971 0.2175; 0.4939 0.2505 0.2074; 0.3335 0.1713 0.4682; 0.5048 0.4153 0.4835; 0.3346 0.9897 0.7155; 0.5052 0.2459 0.7193; 0.3405 0.1737 0.9700; 0.4944 0.4216 0.9482; 0.3441 0.5103 0.2602; 0.5022 0.7539 0.2151; 0.3384 0.6750 0.4696; 0.5046 0.9127 0.4569; 0.3176 0.4983 0.6789; 0.5142 0.7482 0.7270; 0.3338 0.6660 0.9861; 0.4984 0.9052 0.9669; 0.6628 0.0024 0.2031; 0.8311 0.2454 0.2197; 0.6656 0.1652 0.4647; 0.8326 0.4148 0.4415; 0.6695 0.9977 0.7242; 0.8352 0.2504 0.7119; 0.6659 0.1808 0.9630; 0.8294 0.4151 0.9943; 0.6609 0.4928 0.2200; 0.8308 0.7541 0.2061; 0.6676 0.6617 0.4389; 0.8282 0.9164 0.4674; 0.6798 0.5044 0.7143; 0.8397 0.7549 0.7292; 0.6617 0.6559 0.9960; 0.8414 0.9245 0.9690"}}, "run_times": ["one route's r²SCAN+rVV10 relaxations and elastic bands in our DFT code, with starts and steps from PET-MAD (96 atoms): 1,192 s on 8 vCPUs (AMD EPYC 9755).", "a search for paths with PET-MAD, and its r²SCAN+rVV10 saddles in our DFT code, 2 runs (96 atoms): 2,408 to 6,975 s each on 16 vCPUs (AMD EPYC 9755, Intel Xeon Platinum 8488C).", "r²SCAN+rVV10 single points in our DFT code, with a search for lower electronic states and Bader charges (96 atoms): 753 s on 8 vCPUs (AMD EPYC 9755).", "the phases, bands and saddle relaxed again in r²SCAN, in our DFT code, with steps from PET-MAD (96 atoms): 749 s on 8 vCPUs (AMD EPYC 9755).", "r²SCAN single points in our DFT code, with a search for lower electronic states (96 atoms): 278 s on 8 vCPUs (AMD EPYC 9755).", "the phases, bands and saddle relaxed again in PBEsol, in our DFT code, with steps from PET-MAD (96 atoms): 483 s on 8 vCPUs (AMD EPYC 9755).", "PBEsol single points in our DFT code, with a search for lower electronic states (96 atoms): 75 s on 8 vCPUs (AMD EPYC 9755).", "the phases, bands and saddle relaxed again in LDA, in our DFT code, with steps from PET-MAD (96 atoms): 537 s on 8 vCPUs (AMD EPYC 9755).", "LDA single points in our DFT code, with a search for lower electronic states (96 atoms): 69 s on 8 vCPUs (AMD EPYC 9755).", "HSE06 single points in our DFT code, with a search for lower electronic states (96 atoms): 36 s on one H100.", "r²SCAN+rVV10 single points in our DFT code, with a search for lower electronic states and Berry phases (96 atoms): 550 s on 8 vCPUs (AMD EPYC 9755).", "r²SCAN single points in our DFT code, with a search for lower electronic states and Berry phases (96 atoms): 551 s on 8 vCPUs (AMD EPYC 9755).", "PBEsol single points in our DFT code, with a search for lower electronic states and Berry phases (96 atoms): 183 s on 8 vCPUs (AMD EPYC 9755).", "LDA single points in our DFT code, with a search for lower electronic states and Berry phases (96 atoms): 138 s on 8 vCPUs (AMD EPYC 9755)."]}